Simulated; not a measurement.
{"formula": "LaYZn2Ge2", "space_group": "P6_3/mmc", "property": "phonon-limited electrical resistivity", "method": {"name": "Harmonic phonons and their coupling to the electrons by linear response in r²SCAN, without spin–orbit coupling, and then the Boltzmann equation, whose result our own script scales to the converged plasma energy", "program": "dft", "known_error": "In our tests it gave 0.35 to 1.6 times the measured resistivities of 37 compounds, and typically 0.85 times."}, "notes": ["La and Y are ordered here on sites with like surroundings, over which a real sample may mix them at random. The resistivity is the ordered model's. Scattering by disorder is left out, and can far outweigh the phonons', so the disordered alloy's may be many times higher.", "The mesh of phonons stands for a supercell 13 Å wide. The electrons' smearing of 0.4 eV, with which the phonons were calculated, can hide a weak charge-density wave. For the sums over the Fermi surface, the phonons and their coupling were interpolated onto a much denser mesh.", "The resistivity that is given without an axis is the inverse of the conductivity's mean over directions, the mean free path is a mean too, and the plasma energy a root mean square.", "In our tests on 20 superconductors, λ in r²SCAN was typically 1.5 times the value inferred from experiment."], "caution": "Some of these results are doubtful; see the notes after them.", "values": {"resistivity_300K_microohm_cm": 36, "resistivity_by_axis_300K_microohm_cm": {"a": 30, "c": 68}, "resistivity_rise_300K_percent_per_K": 0.36, "resistivity_77K_microohm_cm": 6.0, "resistivity_of_8nm_wire_along_best_of_three_axes_300K_microohm_cm": 68, "current_weighted_mean_free_path_300K_nm": 14, "drude_lifetime_300K_fs": 26, "electronic_thermal_conductivity_by_wiedemann_franz_300K_W_per_m_K": 20, "plasma_energy_eV": 2.3, "plasma_energy_by_axis_eV": {"a": 2.5, "c": 1.8}, "root_mean_square_fermi_speed_1e6_m_per_s": 0.51, "states_of_both_spins_at_fermi_level_per_eV_per_atom": 0.17, "electron_phonon_coupling_lambda": 0.16, "transport_electron_phonon_coupling": 0.16, "phonon_energy_below_which_half_of_the_transport_coupling_lies_meV": 16, "phonon_energy_below_which_half_of_the_resistivity_at_77K_lies_meV": 15}, "structure": {"cell": {"a": 4.26, "c": 16.469}, "sites": [["La", "2a", 0, 0, 0], ["Y", "2b", 0, 0, 0.25], ["Zn", "4f", "1/3", "2/3", 0.1542], ["Ge", "4f", "1/3", "2/3", 0.6203]], "relaxed_in": "r²SCAN", "starting_structure": "a calculated one from the Open Quantum Materials Database"}, "ground_state": {"method": "r²SCAN", "program": "dft", "energy_above_hull_meV_per_atom": 0, "magnetic_order": "none"}, "notes_on_the_results": {"notes": ["In μΩ cm, the resistivity is 1207 times the transport coupling, λ_tr, over the square of the plasma energy in eV, times 0.96 for how fully 300 K excites the phonons, and times 1.00 for the rest: the current favours the states that scatter least, and the bands change within kT of the Fermi level. The rise with temperature and the value at 77 K are by Ziman's formula, which at 77 K lay 10 to 80% above the full Boltzmann equation in our tests.", "The wire is a square one along a, the best of three directions at right angles, whose walls scatter every electron diffusely. Wires in other directions may differ: in our two tests on cubic metals, they gave up to 7% more in NiAl, and about twice as much in ReO₃.", "The mean free path isn't scaled to the converged plasma energy, and its convergence with the mesh for the Fermi surface wasn't checked. With an eighth of the points on the mesh for the Fermi surface, the resistivity comes out within 1%, and the wire's differs by under 1%. The full mesh's density of states is within 3% of the converged one. The phonons' own mesh wasn't refined. The phonons were calculated directly at none of the wavevectors that would double the primitive cell, so an instability there could be missed."]}, "run_times": {"this_property": ["r²SCAN single point, 2 runs (12 atoms): 11 s (54 k-points) and 20 s (432 k-points) on 4 vCPUs (Intel Xeon).", "r²SCAN relaxation (12 atoms, 243 k-points, 2 steps): 9 s on 16 vCPUs (Intel Xeon).", "r²SCAN DFPT electron–phonon coupling with its ground state, Boltzmann resistivity and Eliashberg equations (12 atoms, 243 k-points, 9-point q-mesh, 4,608-point fine k- and q-mesh): 55 min on 60 vCPUs (Intel Xeon).", "Together these used 55 vCPU-hours."]}}